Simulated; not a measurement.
{"formula": "Na2Ta4O11", "space_group": "R-3c", "property": "point defect", "of": {"defect": "N on O's site", "site": ["O", "18e", 0.752, 0, 0.25]}, "method": {"name": "HSE06 supercell at one k-point, with the atoms held where r²SCAN left them after a search in PBEsol, and corrected for its size", "program": "VASP 6.6.1, with our DFT code for the band gap and the permittivities, and pydefect 0.10.1 for the correction"}, "notes": ["In such a compound of Ta, HSE06's gap may be too wide as well as too narrow, and the levels' depths err with it.", "The remaining notes are on the crystal's structure and ground state.", "In a wide-gap oxide of Ti, V, Nb, Ta, Mo or W, the gap in r²SCAN is typically 0 to 15% below the measured edge of absorption, by our tests.", "With spin–orbit coupling a gap in r²SCAN is usually too narrow, so it needn't be nearer the real one than the gap without."], "caution": "Some of these results are doubtful; see the notes after them.", "values": {"host_band_gap_eV": 5.01, "stable_charges": [3, 2, 1, -1], "further_charges_may_be_stable": true, "transition_levels": [{"charges": "+3/+2", "above_valence_band_eV": 1.29, "below_conduction_band_eV": 3.72}, {"charges": "+2/+1", "above_valence_band_eV": 2.2, "below_conduction_band_eV": 2.81}, {"charges": "+1/-1", "above_valence_band_eV": 2.29, "below_conduction_band_eV": 2.72}]}, "structure": {"cell": {"a": 6.212, "c": 36.685}, "sites": [["Na", "12c", 0, 0, 0.1655], ["Ta", "6b", 0, 0, 0], ["Ta", "18e", 0.3633, 0, 0.25], ["O", "12c", 0, 0, 0.0939], ["O", "18e", 0.752, 0, 0.25], ["O", "36f", 0.0319, 0.2775, 0.5307]], "relaxed_in": "r²SCAN", "starting_structure": "a measured one from the Crystallography Open Database"}, "ground_state": {"method": "r²SCAN", "program": "our DFT code", "energy_above_hull_meV_per_atom": 0, "magnetic_order": "none"}, "notes_on_the_results": {"notes": ["Charges from +3 to −1 were calculated, in a supercell of 102 atoms whose images lie 10.8 Å apart. There, at one mean-value k-point, away from Γ, VASP relaxed 17 defect structures with PBEsol, and then, with r²SCAN, the best at each charge that the defect held. A relaxation stops, often at its first step in the second functional, once it is predicted to gain under 4 meV more in the first or 8 meV in the second, and that gain is counted. One that runs out of steps may have up to 50 meV left. The size correction (after Kumagai and Oba) uses a static permittivity of 43 to 75 by axis. Of three sites it is on the one that is lowest at a charge of −1, by 0.12 and 0.21 eV in PBEsol. Its other charges were started only there, and on another site its levels may differ.", "VASP then ran HSE06 on five of the defect's structures and on the perfect cell, with the atoms held. Those are the states that were stable in r²SCAN or might become so, and the hybrid hasn't tested any other charge. The valence-band top is the perfect cell's highest level, moved by r²SCAN's step from its k-point to the true top, and the gap of 5.0 eV is HSE06's by our DFT code. These values leave out spin–orbit coupling, which narrows the ground state's gap by 0.13 eV.", "As the Fermi level rises through the gap, the defect's charge goes from +3 to +2, then +1, then −1. (+3/+2) lies 1.29 eV above the valence-band top and 3.72 eV below the conduction-band bottom. (+2/+1) lies 2.20 eV above the valence-band top and 2.81 eV below the conduction-band bottom. (+1/−1) lies 2.29 eV above the valence-band top and 2.72 eV below the conduction-band bottom. It takes more than one electron at once (negative U), and there the charge 0 lies 0.27 eV higher.", "Counting from the valence-band top, the study from r²SCAN's energies, in the same gap, has (+3/+2) at 1.20 eV; (+2/+1) at 2.15 eV; (+1/−1) at 2.16 eV.", "At a charge of −1, it has 3 Ta at 1.95 to 2.26 Å and 2 O at 2.43 Å, where O had 3 Ta at 2.00 to 2.41 Å and 2 O at 2.41 Å. At a charge of +1, it has 1 O at 1.45 Å and 2 Ta at 2.02 Å, where O had 3 Ta at 2.00 to 2.41 Å and 2 O at 2.41 Å (of which 1 Ta is now 3.25 Å away and 2 O are now 2.80 to 2.83 Å away), and lies 0.7 Å off the site. At a charge of +2, with one unpaired electron and 84% of the atoms' spin on one N and one O, it has 1 O at 1.34 Å and 2 Ta at 2.09 to 2.16 Å, where O had 3 Ta at 2.00 to 2.41 Å and 2 O at 2.41 Å (of which 1 Ta is now 3.24 Å away and 2 O are now 2.81 to 2.84 Å away), and lies 0.7 Å off the site, and one O atom has moved 0.7 Å towards the defect's site. At a charge of +3, it has 2 O at 1.44 to 1.47 Å and 1 Ta at 2.05 Å, where O had 3 Ta at 2.00 to 2.41 Å and 2 O at 2.41 Å (of which 2 Ta are now 2.41 to 3.27 Å away and 2 O are now 2.72 to 2.91 Å away), and lies 0.8 Å off the site, and one O atom has moved 0.9 Å towards the defect's site.", "No charge more positive than +3 was calculated, though it may reach one, so a level may be missing. Only the nearest neighbours are listed, so longer bonds may be left out.", "The remaining notes are on the crystal's structure and ground state.", "The ground state's band edges weren't searched for again with spin–orbit coupling, so its gap with that may be too wide."], "on_the_method": {"known_error": "Only two deep acceptors' levels were checked, which were 0.06 and 0.13 eV deeper than measured."}}, "run_times": {"this_property": ["Our DFT code, r²SCAN single point (34 atoms, 32 k-points): 26 s on 4 vCPUs (Intel Xeon).", "Our DFT code, HSE06 single point (34 atoms, 16 k-points): 34 s on 16 vCPUs (AMD EPYC).", "Our DFT code, r²SCAN single point with band energies (34 atoms, 50 k-points, bands at 4 k-points): 13 s on 4 vCPUs (AMD EPYC).", "Our DFT code, r²SCAN DFPT Γ-point phonons, permittivity and Born charges with their ground state (34 atoms, 32 k-points, further k-points of its own for the field's response): 93 s on 16 vCPUs (AMD EPYC).", "pydefect, finite-size charge corrections, 22 runs: 2 to 3 s each on 4 vCPUs, summing to 49 s.", "Its runs, timed or not, include those on the perfect crystal, and the semilocal search for the defect's structures."]}}